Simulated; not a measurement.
{"formula": "BaGe7P12", "space_group": "R-3", "property": "electronic permittivity and Born charges", "method": {"name": "HSE06 perturbation theory, with the ions held, on the structure from r²SCAN", "program": "dft", "known_error": "In our tests of HSE06 on 19 crystals without moments, the electronic permittivity was typically 2% from the measured one, and at worst 35% too low."}, "notes": ["The indices and the reflectance, at normal incidence, hold well below the gap and above the vibrations, and the polarisability is by Clausius and Mossotti's relation. A single permittivity is a mean over directions, and the single index and the reflectance follow from the mean electronic permittivity. The principal indices are listed lowest first, and the birefringence is their spread.", "Tensors have x along a and y in the plane of a and b, and a Born tensor is that of the atom at its site's listed position, with a row for each direction of the field. An element's sites are numbered in the structure's order.", "The structure's stability wasn't tested in HSE06.", "The remaining notes are on the crystal's structure and ground state.", "The gap in r²SCAN is typically 20 to 30% too narrow, by our tests."], "caution": "Some of these results are doubtful; see the notes after them.", "values": {"electronic_permittivity": 10.6, "refractive_index": 3.26, "principal_refractive_indices": [3.092, 3.342, 3.342], "birefringence": 0.25, "reflectance_below_the_gap": 0.282, "electronic_polarisability_Å3_per_formula_unit": 79.5, "electronic_permittivity_tensor": [[11.2, 0, 0], [0, 11.2, 0], [0, 0, 9.56]], "born_charges_e": [{"site": "Ba", "mean": 3.38, "tensor": [[3.1, -0.04, 0], [0.04, 3.1, 0], [0, 0, 3.93]]}, {"site": "Ge1", "mean": 3.67, "tensor": [[4.02, 0.36, 0], [-0.36, 4.02, 0], [0, 0, 2.96]]}, {"site": "Ge2", "mean": 1.34, "tensor": [[1.62, 0.42, 0.51], [0.37, 1.13, 0.26], [0.47, 0.58, 1.28]]}, {"site": "P1", "mean": -1.11, "tensor": [[-1.52, -0.08, -0.14], [0.01, -1.03, 0.23], [-0.31, 0.18, -0.77]]}, {"site": "P2", "mean": -1.41, "tensor": [[-0.89, 0.04, -0.2], [0.1, -1.69, 0.19], [0.03, -0.1, -1.65]]}]}, "structure": {"cell": {"a": 12.728, "c": 9.342}, "sites": [["Ba", "3a", 0, 0, 0], ["Ge", "3b", 0, 0, 0.5], ["Ge", "18f", 0.0296, 0.4284, 0.0461], ["P", "18f", 0.0047, 0.5701, 0.7062], ["P", "18f", 0.067, 0.8945, 0.6815]], "relaxed_in": "r²SCAN", "starting_structure": "a calculated one from the Open Quantum Materials Database"}, "ground_state": {"method": "r²SCAN", "program": "dft", "energy_above_hull_meV_per_atom": 0, "magnetic_order": "none"}, "notes_on_the_results": {"notes": ["Where the gap without exact exchange is narrow or closed, as it is here, HSE06's electronic permittivity can be far off."]}, "run_times": {"this_property": ["HSE06 single point (20 atoms, 3×3×3 k-mesh): 25 s on 16 vCPUs (AMD EPYC).", "HSE06 DFPT permittivity and Born charges with their ground state (20 atoms, 3×3×3 k-mesh, further k-points of its own for the field's response): 3.5 min on 32 vCPUs (AMD EPYC).", "Together these used 2.0 vCPU-hours."]}}